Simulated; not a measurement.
{"formula": "YCoIr", "space_group": "Imma", "property": "relaxed structure and formation energy", "method": {"name": "r²SCAN", "program": "dft", "known_error": "On magnetic metals in our tests, it missed measured formation enthalpies by 0.08 eV per atom and volumes by 2% on average. Its competing phases and elements may have used any of our builds. Put on one zero, their energies agreed within 0.13 meV per atom in nine of ten, but about one magnetic run in fifty ended in another state."}, "notes": ["A learned potential took the relaxation's first steps, and DFT finished it. No distortion of lower symmetry was looked for, except any that an order of spins or orbitals brings, so the crystal may be unstable against one.", "The values with spin–orbit coupling rest on a further run, with no atom moved and the spins started along c. All the others leave it out.", "The hull is built from a list of measured and predicted phases of these elements, in the same method. Most of those were relaxed by a learned potential and then loosely by DFT, which in a few left the potential's cell as it was.", "In our tests the cohesive energies of 22 transition metals missed by 0.4 eV per atom on average, and a compound carries its elements' errors in proportion.", "The states at the Fermi level are averaged over about 0.1 eV.", "The formation energy is relative to hcp Y (ferromagnetic in r²SCAN, unlike the real metal; the moments lower that metal by about 40 meV per Y atom), ferromagnetic fcc Co (lower in r²SCAN than its usual form) and fcc Ir.", "Our list of phases has no other structure of this formula, so none was compared.", "r²SCAN puts the magnetic metals Cr, Fe and Co too low in energy beside many of their compounds, so one that has been made can seem unstable, most of all where that element is among its competing phases. In our tests, the formation energies of CoSb, Co₂P, Zr₂Co, HfCo₂, FeGe, FeSi and Cr₃Si lay about 0.1 to 0.2 eV per atom above measured ones, but those of Pt's alloys with Cr or Fe (CrPt₃, FePt, FePt₃ and Fe₃Pt) lay about as far below.", "r²SCAN can give a metal moments that are too large, or that the real one lacks, and can choose the wrong order."], "structure": {"cell": {"a": 5, "b": 5.575, "c": 7.234}, "sites": [["Y", "4e", 0, 0.25, 0.6196], ["Co", "4c", 0.25, 0.25, 0.25], ["Ir", "4a", 0, 0, 0]], "relaxed_in": "r²SCAN", "before_relaxation": {"source": "a calculated one from the Alexandria database", "space_group": "Imma", "cell": {"a": 5.086, "b": 5.401, "c": 7.326}, "sites": [["Y", "4e", 0, 0.25, 0.6219], ["Co", "4c", 0.25, 0.25, 0.25], ["Ir", "4a", 0, 0, 0]]}}, "values": {"formation_energy_eV_per_atom": -0.573, "energy_above_hull_meV_per_atom": 7, "cohesive_energy_eV_per_atom": 5.9, "band_gap_eV": 0.0, "states_at_fermi_level_per_eV_per_atom": 0.58, "unenhanced_sommerfeld_coefficient_mJ_per_K2_per_mol_of_atoms": 1.38, "density_g_per_cm3": 11.2, "volume_Å3_per_atom": 16.81, "magnetic_order": "ferromagnetic", "kind_of_order_is_decided_in_this_method": true, "net_moment_μB_per_formula_unit": 1.74, "formation_energy_with_spin_orbit_eV_per_atom": -0.572, "band_gap_with_spin_orbit_eV": 0.0, "states_at_fermi_level_with_spin_orbit_per_eV_per_atom": 0.61, "dimensions_of_bonding": 3, "is_polar": false, "nearest_neighbours_Å": {"Co–Co": 2.5, "Co–Ir": 2.6, "Y–Co": 2.95}, "neighbours": {"Y": "6 Co (2 at 2.95 and 4 at 3.20 Å), 6 Ir (4 at 2.99 and 2 at 3.08 Å) and 4 Y (2 at 3.13 and 2 at 3.28 Å)", "Co": "2 Co at 2.50 Å, 4 Ir at 2.60 Å and 6 Y (2 at 2.95 and 4 at 3.20 Å) [icosahedron]", "Ir": "4 Co at 2.60 Å, 2 Ir at 2.79 Å and 6 Y (4 at 2.99 and 2 at 3.08 Å) [icosahedron]"}, "lowest_mixture_of_other_formulas": [{"formula": "Y4Ir3", "space_group": "R-3m", "share_of_atoms": 0.389, "formation_energy_eV_per_atom": -0.859, "structure_is_from": "Alexandria"}, {"formula": "Y2CoIr3", "space_group": "R-3m", "share_of_atoms": 0.333, "formation_energy_eV_per_atom": -0.738, "structure_is_by_analogy": true}, {"formula": "Co", "share_of_atoms": 0.278}], "energy_above_that_mixture_meV_per_atom": 7}, "notes_on_the_results": {"notes": ["The relaxed crystal is itself among the listed phases, one from Alexandria."]}, "run_times": {"relaxation_and_ground_state": ["The learned potential PET-OMat, first guess at the structure, which DFT may not use (6 atoms): 10 s on 4 vCPUs (AMD EPYC).", "r²SCAN single point, 3 runs (6 atoms): from 10 s (8×8×8 k-mesh, light settings) to 16 s (8×8×8 k-mesh, spin-polarised, light settings) on 4 vCPUs (AMD EPYC), summing to 38 s.", "r²SCAN single point, 13 runs (spin-polarised): from 9 s (6 atoms, 8×8×8 k-mesh, light settings) to 77 s (24 atoms, 256 k-points) on 16 vCPUs (AMD EPYC), summing to 5.1 min.", "r²SCAN relaxation, 4 runs (spin-polarised): from 14 s (6 atoms, 384 k-points, 7 steps) to 41 s (24 atoms, 96 k-points, 5 steps) on 16 vCPUs (AMD EPYC), summing to 1.8 min.", "r²SCAN single point with band energies (6 atoms, 1,024 k-points, bands at 348 k-points, spin-polarised): 21 s on 16 vCPUs (AMD EPYC).", "r²SCAN single point with density of states (6 atoms, 192 k-points, 1,536-point k-mesh for the density of states, spin-polarised): 13 s on 16 vCPUs (AMD EPYC).", "r²SCAN+SOC single point with density of states (6 atoms, 192 k-points, 1,536-point k-mesh for the density of states): 23 s on 16 vCPUs (AMD EPYC).", "Together these used 2.2 vCPU-hours."]}}